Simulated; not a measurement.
{"formula": "Ti4RhPd3", "space_group": "P4/mmm", "property": "Bader charges", "method": {"name": "r²SCAN, with Bader's analysis of the density", "program": "our DFT code", "known_error": "In our tests on over 100 crystals, our DFT code's and VASP's mean charges of an element differed by 0.01 e in the median, and by about 0.3 e at most, in perchlorates, where our DFT code's match a calculation with all the electrons."}, "notes": ["Sites are numbered by element in the order of the structure's list, and are given only where an element's atoms differ by 0.05 e or more.", "A Bader charge is not an oxidation state: in a salt it's usually smaller, and in an alloy it also counts how the atoms share the space.", "Our own script averages the atoms' charges, and gives any maximum of the density on a bond between two like atoms of a non-metal or metalloid to those atoms.", "Electrons between the atoms, as in an electride, count as an atom's unless the density has a maximum there.", "The remaining notes are on the crystal's structure and ground state.", "r²SCAN can give a metal moments that are too large, or that the real one lacks, and can choose the wrong order."], "values": {"mean_charges_e": {"Ti": 1.3, "Rh": -1.45, "Pd": -1.25}, "charges_of_unlike_sites_e": {"Ti1": 1.33, "Ti2": 1.27, "Pd1": -1.3, "Pd2": -1.22}, "mean_basin_volumes_Å3": {"Ti": 10.5, "Rh": 19.6, "Pd": 20.2}}, "structure": {"cell": {"a": 2.859, "c": 14.962}, "sites": [["Ti", "2g", 0, 0, 0.1172], ["Ti", "2g", 0, 0, 0.3733], ["Rh", "1c", 0.5, 0.5, 0], ["Pd", "1d", 0.5, 0.5, 0.5], ["Pd", "2h", 0.5, 0.5, 0.2452]], "relaxed_in": "r²SCAN", "starting_structure": "a calculated one from the Alexandria database"}, "ground_state": {"method": "r²SCAN", "program": "our DFT code", "energy_above_hull_meV_per_atom": 31, "magnetic_order": "antiferromagnetic"}, "run_times": {"this_property": ["Our DFT code, r²SCAN single point with Bader charges (8 atoms, 864 k-points, spin-polarised): 2.2 min on 4 vCPUs (AMD EPYC)."]}}